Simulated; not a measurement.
{"formula": "C34H35N3O2", "space_group": "P1", "property": "Bader charges", "method": {"name": "r²SCAN+rVV10, with Bader's analysis of the density", "program": "our DFT code", "known_error": "In our tests on over 100 crystals, our DFT code's and VASP's mean charges of an element differed by 0.01 e in the median, and by about 0.3 e at most, in perchlorates, where our DFT code's match a calculation with all the electrons."}, "notes": ["Sites are numbered by element in the order of the structure's list, and are given only where an element's atoms differ by 0.05 e or more.", "A Bader charge is not an oxidation state: in a salt it's usually smaller, and in an alloy it also counts how the atoms share the space.", "Our own script averages the atoms' charges, and gives any maximum of the density on a bond between two like atoms of a non-metal or metalloid to those atoms.", "The remaining notes are on the crystal's structure and ground state.", "In a crystal of molecules, the gap in r²SCAN+rVV10 was typically 35 to 45% narrower than by G₀W₀ in our tests."], "caution": "The crystal's structure or ground state is in some doubt; see the notes after the results.", "structure": {"cell": {"a": 6.176, "b": 7.564, "c": 14.281, "alpha": 101.45, "beta": 92.91, "gamma": 89.82}, "sites": [["C", "1a", 0, 0, 0], ["C", "1a", 0.0494, 0.0721, 0.7036], ["C", "1a", 0.1114, 0.1907, 0.7878], ["C", "1a", 0.1116, 0.7157, 0.8917], ["C", "1a", 0.1286, 0.8766, 0.5476], ["C", "1a", 0.1766, 0.7521, 0.3802], ["C", "1a", 0.2019, 0.9925, 0.6392], ["C", "1a", 0.2491, 0.861, 0.4658], ["C", "1a", 0.3302, 0.2286, 0.8102], ["C", "1a", 0.3418, 0.2637, 0.383], ["C", "1a", 0.38, 0.4505, 0.5466], ["C", "1a", 0.374, 0.4143, 0.0597], ["C", "1a", 0.4214, 0.0318, 0.6632], ["C", "1a", 0.4284, 0.1447, 0.3091], ["C", "1a", 0.4617, 0.323, 0.4705], ["C", "1a", 0.4839, 0.1479, 0.7482], ["C", "1a", 0.4585, 0.7027, 0.1688], ["C", "1a", 0.5048, 0.5089, 0.6294], ["C", "1a", 0.5692, 0.3918, 0.1222], ["C", "1a", 0.6407, 0.0763, 0.3188], ["C", "1a", 0.6756, 0.2549, 0.481], ["C", "1a", 0.6654, 0.7483, 0.2312], ["C", "1a", 0.7164, 0.442, 0.6395], ["C", "1a", 0.722, 0.8151, 0.8908], ["C", "1a", 0.7386, 0.9455, 0.2386], ["C", "1a", 0.759, 0.1308, 0.4041], ["C", "1a", 0.7999, 0.3181, 0.5669], ["C", "1a", 0.7878, 0.4801, 0.1156], ["C", "1a", 0.8085, 0.5469, 0.021], ["C", "1a", 0.8611, 0.6721, 0.4533], ["C", "1a", 0.9133, 0.5268, 0.2813], ["C", "1a", 0.933, 0.7807, 0.5392], ["C", "1a", 0.9307, 0.8084, 0.9523], ["C", "1a", 0.9831, 0.6544, 0.3725], ["H", "1a", 0.0512, 0.4432, 0.2554], ["H", "1a", 0.0666, 0.5769, 0.8593], ["H", "1a", 0.0364, 0.0756, 0.9452], ["H", "1a", 0.1426, 0.7888, 0.8349], ["H", "1a", 0.144, 0.9981, 0.0475], ["H", "1a", 0.1788, 0.3146, 0.3756], ["H", "1a", 0.218, 0.5027, 0.538], ["H", "1a", 0.261, 0.7158, 0.9359], ["H", "1a", 0.27, 0.7425, 0.3174], ["H", "1a", 0.2473, 0.3125, 0.0488], ["H", "1a", 0.3847, 0.3216, 0.8746], ["H", "1a", 0.3341, 0.0996, 0.2425], ["H", "1a", 0.3992, 0.9365, 0.4687], ["H", "1a", 0.3929, 0.4849, 0.0019], ["H", "1a", 0.4407, 0.607, 0.6872], ["H", "1a", 0.5426, 0.9717, 0.6144], ["H", "1a", 0.5722, 0.2757, 0.1564], ["H", "1a", 0.653, 0.1805, 0.7668], ["H", "1a", 0.5954, 0.8863, 0.9338], ["H", "1a", 0.6201, 0.7338, 0.3027], ["H", "1a", 0.6637, 0.68, 0.8582], ["H", "1a", 0.6991, 0.984, 0.1699], ["H", "1a", 0.7104, 0.5972, 0.4499], ["H", "1a", 0.7532, 0.8887, 0.8343], ["H", "1a", 0.8136, 0.4889, 0.7052], ["H", "1a", 0.7855, 0.4375, 0.2973], ["H", "1a", 0.8386, 0.7849, 0.6015], ["H", "1a", 0.9216, 0.0793, 0.4129], ["H", "1a", 0.8791, 0.0464, 0.6847], ["H", "1a", 0.9148, 0.9483, 0.2505], ["H", "1a", 0.9116, 0.3759, 0.1132], ["H", "1a", 0.9634, 0.2681, 0.5742], ["H", "1a", 0.8686, 0.0687, 0.041], ["H", "1a", 0.9638, 0.7639, 0.0959], ["H", "1a", 0.9894, 0.2558, 0.8349], ["O", "1a", 0.3466, 0.8135, 0.138], ["O", "1a", 0.7543, 0.4461, 0.9448], ["N", "1a", 0.4014, 0.5225, 0.1557], ["N", "1a", 0.8408, 0.6168, 0.2023], ["N", "1a", 0.8903, 0.7138, 0.0309]], "relaxed_in": "r²SCAN+rVV10", "starting_structure": "a measured one from the Crystallography Open Database"}, "values": {"mean_charges_e": {"C": 0.12, "H": 0.06, "O": -1.23, "N": -1.15}, "charges_of_unlike_sites_e": {"C1": -0.03, "C2": -0.05, "C3": -0.06, "C4": -0.03, "C5": -0.02, "C6": -0.04, "C7": -0.02, "C8": -0.04, "C9": -0.04, "C10": -0.05, "C11": -0.04, "C12": 0.27, "C13": -0.04, "C14": -0.06, "C15": -0.03, "C16": -0.03, "C17": 1.46, "C18": -0.04, "C19": 0.26, "C20": -0.04, "C21": -0.03, "C22": 0.31, "C23": -0.04, "C24": -0.02, "C25": 0.02, "C26": -0.06, "C27": -0.04, "C28": 0.34, "C29": 1.55, "C30": -0.05, "C31": 0.33, "C32": -0.05, "C33": 0.41, "C34": -0.03, "H1": 0.04, "H2": 0.03, "H3": 0.03, "H4": 0.02, "H5": 0.03, "H6": 0.05, "H7": 0.06, "H8": 0.01, "H9": 0.04, "H10": 0.07, "H11": 0.06, "H12": 0.06, "H13": 0.06, "H14": 0.09, "H15": 0.05, "H16": 0.04, "H17": 0.06, "H18": 0.05, "H19": 0.01, "H20": 0.06, "H21": 0.04, "H22": 0.02, "H23": 0.06, "H24": 0.01, "H25": 0.05, "H26": 0.01, "H27": 0.05, "H28": 0.06, "H29": 0.04, "H30": 0.03, "H31": 0.05, "H32": 0.06, "H33": -0.01, "H34": 0.46, "H35": 0.07, "N1": -1.15, "N2": -1.02, "N3": -1.28}, "mean_basin_volumes_Å3": {"C": 9.9, "H": 6.5, "O": 18.3, "N": 12.1}}, "ground_state": {"method": "r²SCAN+rVV10", "program": "our DFT code", "energy_above_hull_meV_per_atom": 165, "magnetic_order": "none"}, "notes_on_the_results": {"notes": ["The basins leave out 3% of the cell, where the density is under 0.001 electrons per bohr³.", "The remaining notes are on the crystal's structure and ground state.", "The crystal's relaxation moved far from the starting structure."]}, "run_times": {"this_property": ["Our DFT code, r²SCAN+rVV10 single point with Bader charges (74 atoms, 60 k-points): 72 s on 16 vCPUs (Intel Xeon)."]}}